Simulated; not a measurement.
{"formula": "SrFe(PO4)F2", "space_group": "P2_1/c", "property": "lattice thermal conductivity", "of": {"temperature_K": 600}, "method": {"name": "the phonons' Boltzmann equation with three-phonon, four-phonon and isotope scattering but none by spins, and wave-like tunnelling between branches, on forces from r²SCAN+U", "program": "The DFT code, phono3py 4.13 and FourPhonon 1.3, with our own scripts for the force constants", "known_error": "In our tests near 300 K, some in PBEsol, crystals that were too anharmonic for this method or had imaginary modes came out at 0.3 to 4 times the measured value."}, "notes": ["An element's sites are numbered in the order in which the structure lists them.", "Wavevectors q are in the reciprocal axes of the conventional cell.", "The remaining notes are on the crystal's structure and ground state.", "In our tests on oxides, the gap in r²SCAN with a U missed measured ones by 0.5 eV on average, and was about as often too wide as too narrow.", "r²SCAN+U can choose the wrong magnetic order, or give one to a crystal that really has none."], "caution": "Some of these results are doubtful; see the notes after them.", "structure": {"cell": {"a": 5.212, "b": 12.235, "c": 7.761, "beta": 117.8}, "sites": [["Sr", "4e", 0.1458, 0.2056, 0.6877], ["Fe", "2a", 0, 0, 0], ["Fe", "2d", 0.5, 0, 0.5], ["P", "4e", 0.3691, 0.6153, 0.3044], ["O", "4e", 0.2213, 0.6026, 0.4345], ["O", "4e", 0.2638, 0.7195, 0.1869], ["O", "4e", 0.2964, 0.1224, 0.0566], ["O", "4e", 0.3146, 0.5144, 0.1715], ["F", "4e", 0.1621, 0.5585, 0.7714], ["F", "4e", 0.3304, 0.1454, 0.4473]], "relaxed_in": "r²SCAN+U (U = 2.5 eV on Fe)", "starting_structure": "a measured one from the Crystallography Open Database"}, "values": {"conductivity_W_per_m_K": null}, "ground_state": {"method": "r²SCAN+U", "program": "dft", "energy_above_hull_meV_per_atom": 0, "magnetic_order": "antiferromagnetic"}, "notes_on_the_results": {"notes": ["The conductivity isn't settled, since at 600 K the calculated widths of its phonons are on average 8.0% of their frequencies, and we trust this perturbation theory only up to 8%. Without four-phonon scattering, whose calculated rates are unsure once they are so high, the mean width would be 5.3%. The fitted force constants give no imaginary phonon.", "The solution itself came to 1.03 W/(m K), as a mean over directions. That and the figures below may be far off, and count as no values. In our tests, crystals that were too anharmonic mostly came out at 0.4 to 0.9 times their measured conductivities, but CuI at 4 times. The force constants were fitted to the forces in 36 randomly displaced supercells, with Born charges found by perturbation theory with PBEsol+U, on the crystal as relaxed in that, with a U of 3.5 eV on Fe.", "By direction, the solution came to 1.24 W/(m K) along a, 0.76 along b and 1.30 along c, and its principal values are 0.76, 0.96 and 1.39. The lowest lies along b.", "The forces are those of the antiferromagnetic state that was calculated, at 0 K. Its spins then have less symmetry than the crystal, so the fit averages the force constants over their domains, and misses the harmonic forces by 0.2%. Heat that the spins carry is left out, and so is their scattering of phonons. That scattering would lower the lattice's part, above all where the spins are disordered. In our test at 300 K, MnF₂, MnO and MnTe, and NiO and Fe₂O₃ with a U, came out at 0.7 to 1.4 times their measured conductivities, but Cr₂O₃ at 3.4 times.", "The heat capacity is 3.07 MJ/(m³ K). In displacements as large as classical thermal motion's, the cubic forces are 20% of the harmonic ones. The strongest bonds set that figure, which says little of a loosely held atom. Over all the modes, most of which carry little heat, the phonons' widths are on average 8.0% of their frequencies, and would be 5.3% without four-phonon scattering. Four-phonon collisions make 30% of the scattering of those that carry the heat.", "Half of the heat is carried by phonons below 110 cm⁻¹, and nine tenths below 508, in a spectrum that reaches 1149 and whose widest gap runs from 634 to 923. Half is carried by free paths of over 0.64 nm, in modes that hold 4.3% of the heat capacity. Half is carried by phonons that are faster than 1.7 km/s, and half by those that live longer than 0.43 ps. These medians follow whichever modes still carry the heat, so more scattering can raise them.", "By frequency, in steps of 100 cm⁻¹ from zero, the shares of the heat are 47, 18, 9, 9, 6, 2, 1, 0, 0 and 2%, with 5% above 1000. By branch, counted from the lowest at each wavevector, the first 6 carry 12, 16, 4, 5, 2 and 1%, and the other 102 together 60%.", "These are the 8 modes with the largest shares of the heat on this mesh of 135 wavevectors, each with its number of equivalent wavevectors, its frequency, speed and lifetime, and their joint share: branch 2 at q = (0, 1/3, 0), ×2, 30 cm⁻¹, 3.2 km/s, 3.4 ps, 2.7%; branch 4 at q = (0, 1/3, 0), ×2, 49 cm⁻¹, 4.7 km/s, 1.5 ps, 2.7%; branch 2 at q = (1/9, 0, 0), ×2, 29 cm⁻¹, 3.3 km/s, 4.2 ps, 2.6%; branch 1 at q = (1/9, 1/3, 0), ×4, 38 cm⁻¹, 2.7 km/s, 2.8 ps, 2.4%; branch 1 at q = (0, 0, 1/5), ×2, 31 cm⁻¹, 2.9 km/s, 3.9 ps, 2.2%; branch 3 at q = (1/9, 0, 0), ×2, 48 cm⁻¹, 5.3 km/s, 1.2 ps, 2.0%; branch 2 at q = (1/9, 1/3, 0), ×4, 41 cm⁻¹, 2.9 km/s, 1.9 ps, 1.9%; branch 1 at q = (1/9, 1/3, −1/5), ×4, 39 cm⁻¹, 2.5 km/s, 2.0 ps, 1.5%. The modes nearest Γ also stand for the longer waves that the mesh misses, so their shares, and those of the lowest frequencies, depend on the mesh. The four-phonon rates are sampled at random, so the lifetime and share of a mode that is scattered mostly that way can be far off.", "It would be 22% higher without four-phonon scattering, the same with one isotope of each element, and the same by relaxation times, which treat every collision as resisting the flow. Tunnelling between modes gives 63% of it, or 0.65 W/(m K), which is left out of the shares of the heat above. Our own correction for the longest sound waves, which phono3py's mesh samples poorly, gives 4% of the conductivity. In grains of 100 nm, whose walls scatter every phonon, it is 1.02 W/(m K), or 99% as much. That includes 0.65 W/(m K) of tunnelling, which was calculated again with the walls' scattering added to the modes' widths. Of the heat in those grains, tunnelling aside, half is carried below 116 cm⁻¹ and nine tenths below 524, and the lowest three branches carry 31%. With tunnelling, the conductivity within such a grain is 1.23 W/(m K) along a, 0.74 along b and 1.29 along c. Tunnelling isn't calculated again for the mean values without four-phonon scattering and with one isotope of each element, but is held at 0.65 W/(m K).", "By the fitted force constants, the lowest optical mode at Γ is 48 cm⁻¹, moving the atoms mostly along a, with 38% of its kinetic energy on Sr, 21% on O, 19% on Fe (11% on Fe2) and 13% on F; and the lowest mode of the waves that double the cell, at q = (0, 1/2, 0), is 34 cm⁻¹, moving the atoms mostly along a, with 35% of its kinetic energy on Sr, 22% on O, 20% on Fe (10% on Fe2) and 13% on F. Under 40 cm⁻¹ the fit can be off by tens of cm⁻¹, and can hide a weak instability. A mode can be low because its atoms are heavy, so these shares needn't show which atom is held most loosely.", "At 600 K its phonons are strongly damped. Heat then also shifts their frequencies, which is left out, and can change the value by a third or more.", "A separate calculation of its harmonic spectrum, by frozen waves, found no imaginary mode at its own wavevectors."]}, "run_times": {"this_property": ["Drawing of randomly displaced supercells: 8 s on 4 vCPUs (Intel Xeon).", "r²SCAN+U single point, 40 runs (spin-polarised): from 37 s (216 atoms, 1 k-point) to 6.1 min (360 atoms, 4 k-points) on 16 vCPUs, summing to 83 min.", "PBEsol+U single point, 2 runs (72 atoms, spin-polarised): 36 s (12 k-points) and 69 s (48 k-points) on 16 vCPUs (AMD EPYC).", "PBEsol+U relaxation (72 atoms, 12 k-points, spin-polarised, 6 steps): 96 s on 16 vCPUs (AMD EPYC).", "PBEsol+U single point with band energies, 3 runs (72 atoms, 48 k-points, spin-polarised): from 2.8 min (bands at 22 k-points) to 5.8 min (bands at 55 k-points) on 16 vCPUs (AMD EPYC), summing to 12 min.", "PBEsol+U DFPT permittivity and Born charges with their ground state (72 atoms, 20 k-points, further k-points of its own for the field's response, spin-polarised): 4.0 min on 16 vCPUs (AMD EPYC).", "phono3py and FourPhonon, phonon Boltzmann transport with three-phonon scattering and randomly sampled four-phonon processes, after a fit of force constants to given forces (36 atoms, 135 three-phonon q-points): 15 min on 16 vCPUs (AMD EPYC).", "Together these used 31 vCPU-hours."]}}